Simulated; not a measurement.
{"formula": "KBPO4F", "space_group": "Cc", "property": "Bader charges", "method": {"name": "r²SCAN, with Bader's analysis of the density", "program": "our DFT code", "known_error": "In our tests on over 100 crystals, our DFT code's and VASP's mean charges of an element differed by 0.01 e in the median, and by about 0.3 e at most, in perchlorates, where our DFT code's match a calculation with all the electrons."}, "notes": ["Sites are numbered by element in the order of the structure's list, and are given only where an element's atoms differ by 0.05 e or more.", "A Bader charge is not an oxidation state: in a salt it's usually smaller, and in an alloy it also counts how the atoms share the space.", "Our own script averages the atoms' charges, and gives any maximum of the density on a bond between two like atoms of a non-metal or metalloid to those atoms.", "The remaining notes are on the crystal's structure and ground state.", "The gap in r²SCAN is typically 20 to 30% too narrow, by our tests."], "structure": {"cell": {"a": 4.303, "b": 7.906, "c": 12.104, "beta": 90.33}, "sites": [["K", "4a", 0, 0.1511, 0], ["B", "4a", 0.096, 0.1602, 0.6992], ["P", "4a", 0.089, 0.4832, 0.7798], ["O", "4a", 0.2401, 0.3203, 0.7312], ["O", "4a", 0.3383, 0.0315, 0.6915], ["O", "4a", 0.3538, 0.3824, 0.2774], ["O", "4a", 0.4724, 0.0308, 0.3946], ["F", "4a", 0.4706, 0.3261, 0.0907]], "relaxed_in": "r²SCAN", "starting_structure": "a calculated one from the Materials Cloud three-dimensional crystals database, as copied in the data set Massive Atomic Diversity"}, "values": {"mean_charges_e": {"K": 0.91, "B": 2.48, "P": 3.89, "O": -1.6, "F": -0.86}, "charges_of_unlike_sites_e": {"O1": -1.62, "O2": -1.61, "O3": -1.62, "O4": -1.56}, "mean_basin_volumes_Å3": {"K": 19.6, "B": 1.1, "P": 2.8, "O": 15.8, "F": 15.1}}, "ground_state": {"method": "r²SCAN", "program": "our DFT code", "energy_above_hull_meV_per_atom": 0, "magnetic_order": "none"}, "notes_on_the_results": {"notes": ["The remaining notes are on the crystal's structure and ground state.", "An estimate puts this formula's other structure higher. It rests on a stored DFT result in VASP's r²SCAN, shifted by a fit to the scale of our DFT code's r²SCAN. Only the shift depends on a structure that a learned potential relaxed."]}, "run_times": {"this_property": ["Our DFT code, r²SCAN single point with Bader charges (16 atoms, 243 k-points): 13 s on 16 vCPUs (AMD EPYC)."]}}